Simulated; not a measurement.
{"film": "amorphous Ga–Zn oxide (Ga:Zn = 1:2)", "defect": "one F in place of an O", "series": "F atoms in place of O in amorphous Ga–Zn oxide (Ga:Zn = 1:2), from site to site", "method": "Plane-wave PAW DFT in our DFT code, at the one k-point (¼, ¼, ¼) and at the film's own fixed lattice. r²SCAN found the structures, with the middle of a smooth cutoff at 330 eV in the searches and then at 540 eV. HSE06, DD-PBE0 and HISS are single points at those structures, at 510 eV. DD-PBE0 has 1/ε∞ = 0.302 of exact exchange, by the film's calculated ε∞, and HISS is a double range-separated hybrid. An even number of electrons was relaxed without spin, and then tested for a lower magnetic state in r²SCAN, but not in the hybrids. \"HSE06, relaxed\" is no single point, but has each structure converged again in HSE06. At each charge DFT relaxed starting structures about the site. Where a first round of those gave a form of the wanted sort, with an even number of electrons, a learned potential proposed more. The lowest form of that sort was taken, which needn't be the lowest in the cell. Where hops were searched, it then settled, step by step, into any lower minimum that it reaches with its charge kept, either over less than 0.2 eV or, if that minimum is no hop away, by a way no higher than its lowest hop. The film wasn't annealed about it. At +1 it's the ion F⁻ at the chosen O's site, or within 2.5 Å of it. At −1, r²SCAN searched for a form that traps two further electrons on metals, of which one lies within 4.2 Å of that site or of the ion. Where there is none, or the level (+1/−1) lies over the conduction edge, it's a shallow donor as far as this search shows, and any such trap is at most metastable. Its starts had the ion at or beside its site, so that form and level are for an ion that has had no time to diffuse away. Parting into a neutral vacancy and a distant ion is often lower, and is estimated apart, where both were calculated. That adds the vacancy's formation energy to that of the added ion that is its cell's lowest in r²SCAN, with no interaction or barrier. Charge 0 wasn't searched, since all three traps of one electron that we tested gave it to the band in a larger cell. A formation energy has the Fermi level at the same method's conduction edge, counts F from ½F₂ and O from ½O₂ at rest, and has Kumagai and Oba's correction for a charge's images. A level (q/q′) is the Fermi level at which those charges' lowest forms tie. Unless they say otherwise, levels are counted from the same method's conduction edge in the perfect cell, with its atoms at rest, so a positive one is in the band. The valence edge is that cell's highest filled level, and a level under it means that the holes would rather be in the band. Two charges' forms may lie at different places, and what is calculated from both then includes the energy of that move. The edges are from a 2×2×2 mesh through Γ. Electrons that spread over more than a quarter of the atoms are the band's, and give no value. Atoms' charges and spins, lengths and harmonic wavenumbers are r²SCAN's, the last with all but the defect's own atoms held. A free energy adds the ideal gases, those atoms' modes and an O₂'s spin states, less the chosen O's three modes for each O of the film that those atoms include or replace, and no other change in the film's vibrations or edges. To see whether the glass itself had relaxed, each of r²SCAN's forms was undone and relaxed, which can miss a gain. A form one hop away wasn't, and may include one. It's the end of a hop that was recorded, and others may end lower. In, Ga and Zn count as bonded to O, F or N within 2.65, 2.35 and 2.5 Å, and to Cl within 0.35 more. Two anions are bonded within 2.1 Å, or 2.3 with Cl. A metal's count of O leaves out an added O₂. Its bond to O is broken or made if it passes that length by 0.15 Å on both sides. Coordinates are in Å from the middle of the defect's anions, or from the O that has most of a lone hole, as are a form's distances to the chosen site and to other forms. The film's change leaves out any atom that is added or taken out, with its bonds.", "film's_making": "The film is modelled by 7 cubic, periodic and stoichiometric cells of 156 atoms, with no surface and no hydrogen of their own. A learned potential cooled each from a melt, at 30 K/ps from 1,900 to 700 K, at no pressure. Most compositions were cooled more slowly, but those like this one then tend to crystallise. 1 more of this film's cells was dropped for beginning to crystallise. r²SCAN relaxed the cells to zero pressure, though a cube keeps a shear stress of about 1 GPa, and aged them: it put a vacancy (neutral, and +2) or a proton at each O, or a hydride beside each metal atom, relaxed, undid that and relaxed again, and kept any form that was over 0.04 eV lower with no O–O or metal–metal bond. A wider search can still find lower ones. A sputtered or ALD film isn't made so, and its structure may differ.", "known_errors": "At 30 sites of ten such defects in three compositions, r²SCAN's search was repeated with up to twice the starts and other random shakes. Of their 55 forms, 51 kept their energy within 0.05 eV. The other four differed by 0.3 to 0.5 eV (20 to 35% of r²SCAN's mean gap), two each way, so a search can miss a lower form. The two that fell were among the five traps beside F or Cl, so the level (+1/−1) may well be too high, there by 0.15 eV. In cells four times as large, relaxed again in r²SCAN at the lower cutoff and with no new search, 55 formation energies moved by 0.13 eV, and 39 levels by 0.12 (root mean squares; both about 9% of that gap). Those of charged added O, of two holes and of two trapped electrons moved by up to 0.5. At the same structures, 16 r²SCAN levels differed in VASP by 0.04 eV, and 47 formation energies by 0.08 (root mean squares; 3 and 6% of that gap). From each method's conduction edge, 27 two-electron levels of added O, and of N, F or Cl in an O's place, lay on average 0.60 eV higher in r²SCAN than in the RPA with G₀W₀'s edge, and 0.42 higher in HSE06 (20 and 14% of G₀W₀'s gap). DD-PBE0's and HISS's differed from the RPA's by 2 and 4% of it (root mean squares).", "lab_check": "No energy or level of this defect in an amorphous film was compared with a measurement, so those and their trends with composition are unchecked. In crystals, the enthalpies of making ZnF₂ and GaF₃ from their metals' oxides and F₂, with O₂ given off, were compared with measured ones, at 298 K and with r²SCAN's harmonic modes. HSE06's were 2.5% off (0.05 eV for each F; a root mean square), within our bar of 0.2 eV, r²SCAN's and DD-PBE0's 3%, and HISS's 6%. In crystalline In₂O₃ and ZnO, r²SCAN's search found no form that traps further electrons. That agrees with measured films of In₂O₃ and (Mg,Zn)O, in which F is a shallow donor, though most of their F gives no carrier. HSE06's gap of amorphous InGaZnO₄ is 21% under measured ones, and DD-PBE0's and HISS's are 8 to 9% over.", "cell": {"atoms": "Ga24 Zn48 O84", "side_Å": 12.45, "film's_density_g/cm³": 5.14}, "site": "cell 2, site 134 (Zn4), an O that was chosen at random, apart from its cell's others", "that_O_in_the_perfect_film": {"its_metals_(and_how_many_O_each_has)": "Zn at 1.95 Å (4 O), Zn at 1.97 Å (4 O), Zn at 2.00 Å (4 O), Zn at 2.02 Å (4 O)", "Bader_charge_e": -1.27, "electron's_potential_energy_over_the_mean_at_O_eV": 0.11, "atoms_within_3.5_Å_of_it_xyz": "O 0.00 0.00 0.00; Zn -1.28 1.27 -0.76; Zn 0.38 -1.68 -0.95; Zn 0.80 -0.65 1.71; Zn 1.14 1.65 0.25; O 2.63 -0.75 0.92; O -0.31 2.98 -0.11; O 2.23 1.34 -1.50; Ga 2.94 -0.26 -0.86; O -0.67 1.50 -2.67; O 1.03 0.87 2.91; O -1.70 1.82 2.10; O -0.55 -1.83 -2.65; O 0.01 -2.27 2.44; O 2.29 -1.64 -1.90"}, "cell's_gap_eV": {"r²SCAN": 1.56, "HSE06": 2.76, "DD-PBE0": 3.97, "HISS": 3.69, "HSE06, relaxed": 2.79}, "calculated_static_permittivity_in_the_correction": 10.6, "charges": [{"charge": "+1", "starting_structures": "26", "it_is": "a fluoride ion", "its_anions": [{"atom": "F", "its_metals_(and_how_many_O_each_has)": "Zn at 1.98 Å (3 O), Zn at 1.99 Å (3 O)", "Bader_charge_e": -0.78}], "from_the_chosen_site_Å": 0.37, "film's_change": {"furthest_move": "Zn by 2.36 Å", "move_over_0.5_Å": "4 Zn, 10 O and 2 Ga", "bonds_broken": "1 Ga–O and 6 Zn–O", "bonds_made": "1 Ga–O and 8 Zn–O"}, "atoms_within_3.5_Å_xyz": "F 0.00 0.00 0.00; Zn 0.69 -1.60 -0.94; Zn -0.85 1.65 -0.73; Zn 1.36 -0.39 2.08; O 0.79 1.42 2.53; O 2.82 -0.64 0.86; O -0.27 -1.61 -2.62; O -0.39 1.69 -2.64; Ga 3.12 0.06 -0.84; O 0.33 -2.02 2.51; O 2.40 1.57 -1.54; O -0.12 3.32 0.06; O -2.76 1.87 -0.44; Zn -1.21 0.00 -3.14; Zn -1.41 -2.49 1.83; Zn 1.36 2.86 1.35; O 2.54 -1.37 -1.90", "its_own_atoms'_wavenumbers_cm⁻¹": [382, 241, 144], "formation_energy_eV": {"r²SCAN": -1.42, "HSE06": -1.23, "DD-PBE0": -0.8, "HISS": -0.96, "HSE06, relaxed": -1.21}, "of_which_the_images'_correction_in_r²SCAN_eV": 0.14, "to_add_for_a_free_energy_eV": {"against": "1 bar of F₂ and 0.2 bar of O₂"}}, {"charge": "−1", "starting_structures": "50, of which 26 shared their charge with a band, or had no bond to hold it", "it_is": "a fluoride ion, with two electrons trapped near it", "its_anions": [{"atom": "F", "its_metals_(and_how_many_O_each_has)": "Zn at 2.02 Å (3 O), Zn at 2.05 Å (3 O), Zn at 2.29 Å (4 O)", "Bader_charge_e": -0.8}], "trapped_electrons": {"of_the_highest_filled_level": "Zn with 3 O has 19% (and gains 0.52 e), Zn with 3 O has 16% (and gains 0.44 e), Zn with 4 O has 5% (and gains 0.07 e)", "closest_of_those_metals": "Zn–Zn at 2.35 Å, against 2.93 in the perfect film"}, "from_the_chosen_site_Å": 0.12, "film's_change": {"furthest_move": "O by 2.08 Å", "move_over_0.5_Å": "5 O and 4 Zn", "bonds_broken": "1 Ga–O and 7 Zn–O", "bonds_made": "2 Ga–O and 7 Zn–O"}, "atoms_within_3.5_Å_xyz": "F 0.00 0.00 0.00; Zn 0.45 -1.78 -0.83; Zn -1.12 1.53 -0.77; Zn 1.30 1.71 0.79; Zn 1.33 -0.98 2.18; O 2.15 1.43 -1.27; O -0.11 2.99 0.08; O 1.10 0.94 2.71; O -0.56 1.54 -2.63; Ga 2.98 -0.16 -0.85; O -1.56 1.72 2.06; O 2.89 -0.58 0.96; O -0.44 -1.78 -2.54; O 2.32 -1.61 -1.77; Zn -1.35 -0.19 -3.11; O -2.98 1.63 -0.39", "its_own_atoms'_wavenumbers_cm⁻¹": [340, 223, 174], "trapped_electrons'_Kohn–Sham_level_from_the_conduction_edge_eV": {"r²SCAN": -0.14, "HSE06": -0.71, "DD-PBE0": -1.72, "HISS": -1.15, "HSE06, relaxed": -0.77}, "formation_energy_eV": {"r²SCAN": 0.91, "HSE06": 0.76, "DD-PBE0": 0.31, "HISS": 0.71, "HSE06, relaxed": 0.73}, "of_which_the_images'_correction_in_r²SCAN_eV": 0.04, "to_add_for_a_free_energy_eV": {"against": "1 bar of F₂ and 0.2 bar of O₂"}}], "between_the_charges'_forms_in_r²SCAN_Å": {"+1 and −1": 0.3}, "levels_from_the_conduction_edge_eV": {"(+1/−1)": {"r²SCAN": 1.17, "HSE06": 0.99, "DD-PBE0": 0.56, "HISS": 0.83, "HSE06, relaxed": 0.97}}, "stablest_of_these_charges_at_the_conduction_edge,_before_any_hop": {"r²SCAN": "+1", "HSE06": "+1", "DD-PBE0": "+1", "HISS": "+1", "HSE06, relaxed": "+1"}, "those_methods_agree_on_it": true, "formation_energy_of_this_site's_bare_vacancy,_before_any_settling_elsewhere,_by_charge_eV": {"+2": {"r²SCAN": 3.85, "HSE06": 4.22, "DD-PBE0": 5.35, "HISS": 5.51, "HSE06, relaxed": 4.26}, "0": {"r²SCAN": 3.89, "HSE06": 3.75, "DD-PBE0": 3.89, "HISS": 4.28, "HSE06, relaxed": 3.74}}, "energy_of_filling_it_from_½F₂,_with_electrons_at_the_conduction_edge_eV": {"from charge 0 to +1": {"r²SCAN": -5.31, "HSE06": -4.98, "DD-PBE0": -4.69, "HISS": -5.24, "HSE06, relaxed": -4.95}, "from charge +2 to +1": {"r²SCAN": -5.27, "HSE06": -5.45, "DD-PBE0": -6.14, "HISS": -6.47, "HSE06, relaxed": -5.47}}, "if_it_parts_into_that_vacancy_and_a_distant_ion": {"added_ions_compared_in_this_cell": 2, "formation_energy_of_the_lowest_at_−1_eV": {"r²SCAN": -3.25, "HSE06": -3.29, "DD-PBE0": -3.89, "HISS": -4.01, "HSE06, relaxed": -3.3}, "its_sum_with_the_neutral_vacancy's_eV": {"r²SCAN": 0.64, "HSE06": 0.46, "DD-PBE0": 0.0, "HISS": 0.27, "HSE06, relaxed": 0.43}, "that_sum_over_the_searched_form_at_−1_eV": {"r²SCAN": -0.27, "HSE06": -0.29, "DD-PBE0": -0.32, "HISS": -0.44, "HSE06, relaxed": -0.3}, "level_(+1/−1)_with_that_sum,_from_the_conduction_edge_eV": {"r²SCAN": 1.03, "HSE06": 0.85, "DD-PBE0": 0.4, "HISS": 0.61, "HSE06, relaxed": 0.82}}, "notes": ["At charge +1, this is the form into which it settled while its hops were searched, 0.53 eV under the first search's lowest in r²SCAN. ", "At charge +1, the film doesn't go back once the defect is undone, but in r²SCAN stays 0.06 eV over where it began.", "At charge −1, in r²SCAN, the highest filled level lies over the conduction edge or within 0.3 eV of it, so in a larger cell the band may take its electrons.", "At charge −1, the film doesn't go back once the defect is undone, but in r²SCAN stays 0.62 eV over where it began.", "In r²SCAN, HSE06, DD-PBE0, HISS and relaxed HSE06 it's a shallow donor here, unless the ion can leave its site behind, and this form at −1 is at most metastable."], "note_on_the_runs": "A run of rough relaxations has up to four, with the time of all and the steps of the longest.", "run_times": ["rough r²SCAN relaxations of a search, in our DFT code, 45 runs (156 atoms): 60 to 1,713 s each on 4 vCPUs (AMD EPYC, AMD EPYC 9755, Intel Xeon).", "relaxations with a learned potential, and not DFT (156 atoms): 6 s on one shared H100.", "r²SCAN relaxation and single point, in our DFT code, 6 runs (156 atoms): 184 to 346 s each on 8 vCPUs (AMD EPYC, AMD EPYC 9755, Intel Xeon).", "single points in HSE06, DD-PBE0, HISS, with the search for lower states, in our DFT code, 3 runs (156 atoms): 52 to 67 s each on one H100.", "HSE06 relaxation and single point, in our DFT code, 3 runs (156 atoms): 22 to 34 s each on one H100.", "r²SCAN force constants by finite differences, in our DFT code, 4 runs (156 atoms): 182 to 330 s each on 8 vCPUs (AMD EPYC, Intel Xeon, Intel Xeon 6975P-C).", "the molecule F₂ in each method, with its modes, in our DFT code (2 atoms): 195 s on 8 vCPUs (AMD EPYC).", "the molecule O₂ in each method, in our DFT code (2 atoms): 43 s on one H200.", "single points in HSE06, DD-PBE0, HISS, with the search for lower states, in our DFT code (156 atoms): 1,598 s on 16 vCPUs (Intel Xeon).", "HSE06 relaxation and single point, in our DFT code (156 atoms): 1,850 s on 16 vCPUs (Intel Xeon).", "single points in r²SCAN, HSE06, DD-PBE0, HISS, with the search for lower states, in our DFT code (156 atoms): 100 s on one H100.", "single points in HSE06, with the search for lower states, in our DFT code (156 atoms): 37 s on one H100."]}